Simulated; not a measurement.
{"formula": "LiYI4", "space_group": "C2/m", "property": "refractive index and optical absorption", "method": {"name": "r²SCAN with spin–orbit coupling, by independent particles, with the shift that would give HSE06's gap without the coupling, and without excitons, local fields or phonons", "program": "dft", "known_error": "In our tests it missed 15 measured gaps of compounds of Tl, Pb or Bi by 0.4 eV on average, mostly too low, and eight refractive indices were 4% too high."}, "notes": ["Each transition is smeared by 0.1 eV, which limits how well an onset is placed.", "Local fields would lower the index and the absorption most for light polarised perpendicular to its layers. In our tests on four layered semiconductors, that index less the one within the layers was 0.2 to 0.6 too high, so a large birefringence may be half the real one, and a small one many times too small or of the wrong sign.", "The onsets share the error of HSE06's gap. In our tests on 150 semiconductors to which it gave 1 to 4 eV, HSE06 missed the measured gap by 0.3 eV on average, and was up to about 1 eV too narrow in ionic ones.", "The remaining notes are on the crystal's structure and ground state.", "The gap of a halide in r²SCAN+rVV10 is typically 25 to 35% too narrow, by our tests.", "With spin–orbit coupling a gap in r²SCAN+rVV10 is usually too narrow, so it needn't be nearer the real one than the gap without."], "caution": "Some of these results are doubtful; see the notes after them.", "values": {"refractive_index_at_long_wavelengths": 2.07, "electronic_permittivity": 4.28, "refractive_index_at_589_nm": 2.16, "refractive_index_at_589_nm_by_polarisation": {"along a": 2.11, "along b": 2.15, "perpendicular to the ab plane": 2.2}, "birefringence_at_long_wavelengths": 0.073, "birefringence_at_589_nm": 0.094, "abbe_number": 16, "onset_of_direct_absorption_at_1_per_μm_eV": 3.69, "onset_above_band_gap_eV": 0.93, "onset_of_direct_absorption_at_10_per_μm_eV": 4.02, "direct_absorption_at_589_nm_per_μm": 0, "efficiency_of_an_ideal_solar_cell_0.5_μm_thick_by_direct_absorption_percent": 2.8}, "structure": {"cell": {"a": 15.678, "b": 4.31, "c": 7.385, "beta": 117.92}, "sites": [["Li", "2a", 0, 0, 0], ["Y", "2d", 0, 0.5, 0.5], ["I", "4i", 0.1293, 0, 0.4643], ["I", "4i", 0.3802, 0, 0.0466]], "relaxed_in": "r²SCAN+rVV10", "starting_structure": "a calculated one from the Alexandria database"}, "ground_state": {"method": "r²SCAN+rVV10", "program": "dft", "energy_above_hull_meV_per_atom": 10, "magnetic_order": "none"}, "notes_on_the_results": {"notes": ["Every transition is moved up by 0.57 eV, which without the coupling would make the least direct gap 3.08 eV, as in HSE06. The coupling narrows r²SCAN's least direct gap by 0.29 eV, to 2.22 eV, which the shift makes 2.79 eV. It narrows r²SCAN's band gap by 0.29 eV, and the same change turns the 3.05 eV in HSE06 into 2.76 eV.", "Direct absorption that is under 1 per μm, but can still matter in a thick piece, begins at the least direct gap of 2.79 eV.", "Some polarisation reaches 1 per μm at 2.93 eV, but from 3.36 to 3.63 eV none does, and only at 3.87 eV do they all. The first polarisation lies along b and the last nearly perpendicular to the ab plane, 90° apart. In between, the strongest absorption falls back to 0.63 per μm, at 3.53 eV.", "Up to 10 eV, the mean ε₂, smoothed by 0.1 eV, has peaks of 4.0 at 4.5 eV and 6.7 at 7.4 eV.", "Sunlight (AM1.5G) offers 3.4 mA/cm² above the band gap of 2.76 eV, of which a film 500 nm thick on a mirror, with no reflection at its front, absorbs 1.3. With only the radiative loss of a perfect absorber with that gap, a film's efficiency would be 2.8%.", "Without the coupling, by the same functional and shift, absorption would reach 1 per μm at 3.93 eV, which is 0.88 eV above its band gap of 3.05 eV; the spread between polarisations would be 0.88 eV; the index at 589 nm would be 2.15; the Abbe number would be 17.0; a film's efficiency would be 1.4%.", "A weaker band lies below the main absorption, and the onset at 1 per μm may be either's."]}, "run_times": {"this_property": ["r²SCAN single point, 2 runs (6 atoms): 7 s (48 k-points) and 17 s (200 k-points) on 4 vCPUs (Intel Xeon).", "r²SCAN single point with band energies, 3 runs (6 atoms, 48 k-points): from 12 s (bands at 18 k-points) to 21 s (bands at 91 k-points) on 4 vCPUs (Intel Xeon), summing to 45 s.", "HSE06 single point with band energies (6 atoms, 48 k-points, bands at 6 k-points): 22 s on 16 vCPUs (Intel Xeon).", "r²SCAN+SOC single point with band energies (6 atoms, 48 k-points, with a search for the band edges over many further k-points): 12 s on 16 vCPUs (Intel Xeon).", "r²SCAN+SOC single point with independent-particle optics (6 atoms, 80 k-points, 2,160-point k-mesh for the optics, 168 bands): 6.6 min on 16 vCPUs (Intel Xeon).", "r²SCAN single point with independent-particle optics (6 atoms, 80 k-points, 2,160-point k-mesh for the optics, 84 bands): 47 s on 16 vCPUs (Intel Xeon).", "r²SCAN single point with independent-particle optics (6 atoms, 80 k-points, 84 bands, k·p interpolation between the k-points): 56 s on 4 vCPUs (Intel Xeon).", "Together these used 2.3 vCPU-hours."]}}